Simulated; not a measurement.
{"material": "amorphous Si₇₉B₂₁ oxynitride with 24% N", "nominal_atomic_percent": {"B": 7.8, "N": 15.08, "O": 47.77, "Si": 29.35}, "how_its_cells_were_made": "The learned potential PET-MAD-S 1.6 cooled 6 melts of about 100 atoms (starting temperature 4000 to 4500 K) at 110 to 120 K/ps, with its pressure corrected to DFT's, to 45% of their starting temperature, and then to 300 K in a few ps. VASP, in r²SCAN+rVV10 without spin, then relaxed each glass's atoms and volume at 0 K. Springs kept the hot anions from pairing. So fast a quench leaves more disorder than a real glass has, and the composition may really crystallise or unmix.", "caution": "Some of these results are doubtful; see the notes after them.", "cell": "Number 6 of 6. One cell's values scatter about the glass's.", "atoms_in_the_cell": {"B": 8, "N": 16, "O": 48, "Si": 30}, "structure": {"method": "A learned potential's quench, last relaxed in r²SCAN+rVV10 by our DFT code.", "cubic_cell_side_angstrom": 11.354, "positions_angstrom": {"B": [[0.49, 5.36, 2.72], [7.48, 1.34, 4.68], [6.42, 0.11, 8.15], [8.68, 4.08, 0.26], [7.61, 8.77, 6.23], [10.68, 10.86, 9.86], [5.26, 0.96, 6.62], [9.95, 9.98, 3.45]], "N": [[6.61, 0.52, 3.88], [10.32, 0.67, 8.97], [7.72, 1.29, 1.49], [5.23, 9.44, 11.19], [9.44, 10.08, 9.93], [9.14, 4.15, 3.89], [4.93, 4.17, 4.93], [5.29, 6.63, 4.12], [8.06, 6.7, 2.72], [9.86, 11.32, 2.94], [6.59, 4.69, 2.59], [8.18, 3.29, 10.73], [6.8, 9.86, 2.19], [8.96, 8.51, 6.73], [10.44, 10.13, 4.82], [0.59, 4.15, 3.48]], "O": [[2.43, 3.13, 5.15], [9.11, 4.8, 1.24], [0.93, 5.66, 1.43], [7.15, 8.66, 9.5], [4.46, 2.45, 3.34], [2.54, 10.78, 5.93], [7.21, 2.65, 4.98], [5.88, 1.35, 7.76], [2.31, 10.83, 8.52], [5.67, 11.06, 6.21], [6.51, 8.23, 6.85], [3.81, 8.48, 6.26], [2.24, 9.11, 4.06], [9.64, 8.86, 2.79], [8.62, 0.82, 5.27], [3.32, 9.87, 1.73], [3.99, 4.9, 2.51], [3.21, 7.32, 2.51], [9.48, 7.49, 9.3], [11.07, 3.33, 8.32], [11.21, 7.81, 6.93], [2.48, 5.75, 4.57], [1.09, 8.5, 1.71], [10.22, 2.46, 2.19], [11.25, 6.53, 3.23], [7.38, 9.49, 5.08], [9.29, 3.55, 6.44], [0.48, 4.62, 6.14], [10.21, 7.33, 0.91], [0.13, 10.24, 7.11], [5.01, 6.2, 6.83], [5.14, 0.42, 1.31], [5.81, 7.34, 1.47], [7.74, 11.12, 7.84], [7.62, 0.78, 10.03], [1.34, 1.62, 9.71], [4.3, 1.65, 5.99], [8.04, 8.33, 0.4], [9.74, 1.08, 0.18], [10.85, 1.91, 4.64], [5.57, 10.65, 8.84], [9.89, 5.69, 7.61], [0.96, 1.29, 7.17], [0.53, 10.6, 10.43], [4.72, 8.15, 8.71], [3.13, 11.32, 10.95], [4.66, 9.91, 4.27], [7.27, 5.22, 5.64]], "Si": [[1.88, 0.1, 9.96], [3.34, 9.59, 5.17], [8.2, 3.91, 5.32], [4.98, 7.79, 7.14], [8.73, 0.06, 9.07], [4.21, 10.65, 0.61], [5.66, 5.56, 5.48], [6.32, 8.83, 1.03], [0.2, 1.8, 8.54], [3.67, 6.15, 3.51], [3.99, 2.78, 4.92], [6.34, 6.47, 2.74], [10.04, 0.48, 4.58], [8.93, 7.84, 1.79], [2.5, 8.75, 2.5], [6.12, 10.47, 4.73], [5.62, 9.22, 9.55], [9.44, 1.09, 1.77], [1.51, 11.1, 7.13], [0.24, 7.14, 1.72], [6.56, 0.18, 2.16], [5.14, 3.94, 3.18], [8.29, 4.98, 2.67], [9.83, 7.3, 7.69], [8.19, 1.7, 11.22], [1.52, 4.44, 4.9], [10.54, 9.2, 6.28], [10.57, 3.16, 3.59], [8.64, 8.62, 10.1], [10.57, 4.31, 7.12]]}}, "density": {"method": "The volume that VASP's r²SCAN+rVV10 gave after the learned potential's quench.", "known_error": "It was 4% from the measured density (root mean square) in 45 oxide glasses and dense films.", "caution": "Some of these results are doubtful; see the notes after them.", "g_per_cm3": 2.18, "notes_on_the_results": {"caution": ["In this cell, 10% of the volume lies over 2.2 Å from any atom, where another cell of this glass has 4%. Such holes can put the density, the conductivity and the dielectric constants far under a dense film's."]}}, "thermal_conductivity": {"method": "Calculated by the harmonic theory of Allen and Feldman, in r²SCAN+rVV10 without spin, by our plane-wave PAW DFT code. That relaxed the cell's atoms again at its volume, to 0.003 eV/Å, and found its force constants by perturbation theory, at 500 eV and Γ. They were interpolated to 4×4×4 wavevectors, with the long-ranged forces of the Born charges. A mode's diffusivity sums its couplings to the others by the heat flux, and we gave that sum's delta function a Gaussian's standard deviation of 1.7 meV, which is four spacings of the lower half of the modes. The modes have Bose–Einstein statistics, and the structure is frozen at every temperature. Anharmonicity, the long free paths of sound waves, any electrons' heat and a film's interfaces are left out.", "known_error": "It usually reads low, and it failed its check on films. For about 55 bulk oxide glasses at room temperature, it gave a median 0.8 of the measured value, and 0.65 to 1.1 for eight in ten. About a quarter of those were measured as diffusivities, which we multiplied by our own heat capacities. For 19 oxide and nitride films the median was 0.8 too, but that range was 0.5 to 1.6, and it predicted the changes between one laboratory's films no better than assuming none. In–Zn and In–Ga–Zn oxides read 0.45 to 0.75, and no oxide of Hf or Zr could be checked. Other temperatures are nearly unchecked, and the cold values can be much lower still, as Si₃N₄'s was at 100 K.", "at_300_k_w_per_m_k": 0.745, "along_x_y_and_z_at_300_k_w_per_m_k": [0.788, 0.754, 0.691], "by_temperature_w_per_m_k": {"100 K": 0.337, "150 K": 0.484, "200 K": 0.595, "250 K": 0.679, "300 K": 0.745, "400 K": 0.836, "500 K": 0.893, "600 K": 0.931}}, "dielectric_response": {"method": "Perturbation theory in r²SCAN+rVV10 by our DFT code, on a shifted 2×2×2 mesh, with the ions' part from the harmonic modes at Γ. One soft mode can dominate that part in a cell.", "known_error": "These weren't themselves checked against measurements. In 356 oxide cells both constants were a median 2% above those of a method in VASP, whose static constant erred by about 25% against measured oxides. That one was 1.6 to 1.8 times too high for five of nine films with much La or Zr, and only 0.4 to 0.6 of the four highest measured constants, those of Nb₂O₅, SrTa₂O₆, LaLuO₃ and a bismuth borate.", "electronic_dielectric_constant": 2.38, "static_dielectric_constant": 4.27, "mean_born_charges_e": {"B": 1.99, "N": -1.9, "O": -1.63, "Si": 3.09}}, "notes_on_the_results": {"caution": ["In this cell, as last relaxed in r²SCAN+rVV10 by our DFT code, boron has only two neighbours within 2 Å at 1 of 8 sites. The learned potential's fast quench often leaves such atoms, which a real glass needn't have. In r²SCAN+rVV10, cells with them typically have a harmonic mode at 1,800 to 2,100 cm⁻¹, which cells without them lack."]}, "run_times": ["r²SCAN+rVV10 relaxation, perturbation theory with a field and Allen–Feldman sums in our DFT code (102 atoms): 635 s on 16 vCPUs (AMD EPYC)."]}